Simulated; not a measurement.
{"fragment": "IrF6", "formula": "IrF6", "covered_by": "Al*, 4 in the cell, or 3.7 a nm²", "face": "Ir(211)", "about": "Part of a network of reactions for the thermal atomic layer deposition of Ir on itself. The slab was cut from the crystal at rev-vdW-DF2's lattice (a = 3.859 Å), and is 8.5 Å thick, with its lowest 50% of atoms held. It has (111) terraces three atoms wide, between (100) steps. In rev-vdW-DF2's tests of this slab with Cl, CO and an adatom, a finer k-mesh than the energies' moved an energy of adsorption by up to 0.008 eV (0.4%), a wider cell (where the site was the same) by 0.009 eV (0.5%), and more held layers by 0.02 eV (1.2%), where the percentages are of those energies' mean size.", "method": "Plane-wave PAW DFT in our DFT code. rev-vdW-DF2 made the structures and vibrations, from starts that learned potentials proposed, and r²SCAN+rVV10, optB88-vdW and RPBE are single points on those structures. optB88-vdW is close kin to rev-vdW-DF2, so their agreement shows little. RPBE has no dispersion, so it binds large fragments too weakly, to the slab and to each other. A star marks what is adsorbed. Energies are electronic, with no zero-point energy unless they say so. PET-MAD ran with D3 dispersion. The slab is Ir72, with its lowest 36 atoms held, in a cell of 1.09 nm² by 27.5 Å, with a dipole correction. Its k-mesh is 2×2 shifted for structures and 3×3 shifted for energies, which are extrapolated from a Gaussian smearing of 0.2 eV. Each energy had a search for lower electronic states. rev-vdW-DF2's also tested for a magnet, and the other methods have spin only where it found one. In a bond or a structure the slab's atoms are marked (s) and the layer's (l), and z is from the slab's highest atom under the layer alone. Atoms count as bonded within 1.22 times the sum of their covalent radii plus 0.1 Å, and hollows of different stacking aren't told apart. Wavenumbers are with the slab held still, so by the reduced mass the stretch of a bond to one of its atoms is too low, by up to about half where that atom is much the lighter. The layer is held still too, so the stretch of a heavy atom's bond to one of its light atoms can be several times too low. The layer serves as the surface. Its atoms stay near their places in the lowest arrangement found in which all touch the slab, and none of the slab's moves by over about 1.8 Å. Each energy is taken against that layer alone. Whatever the equation names is added to the whole layer. Whether such a layer would form, or last at a process's temperature, isn't tested here.", "the_layer_alone_in_rev-vdW-DF2": {"copies_by_their_bonds": {"Al to 5 Ir": 4}, "contacts_of_bonding_length_between_copies": {"Al–Al": 2}}, "known_errors": ["Against 9 binding energies of H, O and small molecules on Ru, Rh and Ir, derived from measurements, the mean absolute error was 0.33 eV (29% of the mean size) in rev-vdW-DF2, 0.49 (43%) in r²SCAN+rVV10, 0.33 (29%) in optB88-vdW and 0.29 (25%) in RPBE. In rev-vdW-DF2, all of them were too strong. RPBE's error is mostly that of NH₃ and two alkanes, which it binds too weakly or not at all. In rev-vdW-DF2, 7 differences between them of over 0.2 eV (0.61 on average) were 25% off, and 100% had the right sign. So rev-vdW-DF2 missed our pass mark (0.2 eV and 25%, with differences under 50% off and 85% right in sign). Trends between faces are barely tested. No measured case had a halogen, a precursor or a large ligand, or was on Mo or a compound.", "In all 26 whole reactions that were checked against tabulated enthalpies (of metal halides, carbonyls and RuO₄), all four methods put the way from the gaseous precursor to the film too far uphill, by a mean 1.6 to 1.9 eV a molecule (47% to 57% of the mean size). Their spread doesn't show this error, and how it's shared among the steps is unknown.", "That check is of clean faces. Among spectators only two values were checked, water's binding among O on Ru and CO's barrier to burning among O on Rh (with 0.44 of a layer, against the measured 0.5), and the mean absolute error was 0.18 eV (20% of the mean size) in rev-vdW-DF2, 0.33 (37%) in r²SCAN+rVV10, 0.18 (21%) in optB88-vdW and 0.27 (30%) in RPBE. These are too few for a pass.", "A lower arrangement may exist. A fragment that is no step's reactant has seldom had such a start.", "Of 161 random states and tops on covered faces, a search twice as long from another seed found one lower by over 0.1 eV for 29 (18%), by 1.12 eV at most, and only a higher one for 25. It found one for 1 of the 2 that had none.", "In 14 random cases with no spin in the narrower cells, VASP's r²SCAN+rVV10 gave the saddles' heights over their two ends within 0.008 eV of this program's on average (1.0% of their mean size), and 0.04 eV at worst."], "search": "The learned potential PET-MAD relaxed 112 starts, and then 96 changes to the lowest. The starts brought the free molecule down onto the layer, and as that could bond its centre to the surface, 72 more were docked. Another learned potential relaxed the lowest again, with more starts. DFT relaxed 3 of the proposed structures.", "reaction": "IrF6(g) → IrF6*", "its_energy_eV": {"covered": {"rev-vdW-DF2": -5.51, "r²SCAN+rVV10": -6.23, "optB88-vdW": -5.89, "RPBE": -4.18, "range": "2.05 eV, 38% of their mean size (0.72 eV without RPBE)", "signs": "agree"}}, "in_rev-vdW-DF2": {"bonded": "Ir to 1 Al; F to 1 Al (×3); F to 1 Ir", "bonds_to_the_slab_Å": {"Ir1–Al(l)": [2.98], "F2–Al(l)": [1.82], "F3–Ir(s)": [2.23], "F4–Al(l)": [1.79], "F5–Al(l)": [1.73]}, "own_bonds_Å": {"Ir1–F2": 2.14, "Ir1–F3": 2.01, "Ir1–F4": 2.16, "Ir1–F5": 2.19, "Ir1–F6": 1.9, "Ir1–F7": 1.9}, "bader_charge_e": -2.42, "bader_charges_e": {"Ir1": 1.62, "F2": -0.82, "F3": -0.57, "F4": -0.77, "F5": -0.82, "F6": -0.54, "F7": -0.52}, "work_function_eV": {"the_layer_alone": 4.9, "with_it": 6.4}, "structure_Å": "Ir1 0.00 0.00 2.68; F2 -1.58 0.44 1.31; F3 1.51 1.18 2.07; F4 -1.77 -1.16 3.10; F5 0.74 -2.00 2.17; F6 -0.72 1.64 3.32; F7 1.20 -0.40 4.09; Al(l) -2.46 -1.15 1.45; Ir(s) 1.80 1.99 0.01; Al(l) 0.05 -2.57 0.69"}, "notes": ["So that value says nothing of the layer's effect, and isn't given."], "doubts": ["Some of these results are doubtful; see the notes after them."], "notes_on_the_results": {"doubts": ["IrF6* moves an atom of the slab or the layer by 1.04 Å, so it doesn't simply lie on the face as that was cut.", "On PET-MAD 25 of 112 starts of IrF6* broke up, so it may split as it lands. Its state is only the lowest that stayed whole."]}, "run_times": ["a search for a fragment's layers with the learned potential PET-MAD (96 atoms): 2,737 s on 16 vCPUs (AMD EPYC).", "anneals by molecular dynamics, and relaxations with a learned potential, and not DFT (76 atoms): 91 s on one shared H100.", "relaxations with a learned potential, and not DFT, 2 runs (76 to 83 atoms): 1 to 23 s each on one shared H100.", "rev-vdW-DF2 relaxation of a slab in our DFT code, 7 runs (76 to 83 atoms): 86 to 269 s each on 16 vCPUs (AMD EPYC).", "rev-vdW-DF2 single point on a slab in our DFT code, with a search for lower electronic states, 4 runs (76 to 83 atoms): 42 to 501 s each on 16 vCPUs (AMD EPYC).", "a search for a fragment's poses with the learned potential PET-MAD (83 atoms): 1,547 s on 16 vCPUs (AMD EPYC).", "r²SCAN+rVV10 single point on a slab in our DFT code, with a search for lower electronic states, 2 runs (76 to 83 atoms): 276 to 367 s each on 16 vCPUs (AMD EPYC).", "optB88-vdW single point on a slab in our DFT code, with a search for lower electronic states, 2 runs (76 to 83 atoms): 59 to 81 s each on 16 vCPUs (AMD EPYC).", "RPBE single point on a slab in our DFT code, with a search for lower electronic states, 2 runs (76 to 83 atoms): 47 to 60 s each on 16 vCPUs (AMD EPYC).", "rev-vdW-DF2 force constants of an adsorbate by finite differences in our DFT code, 2 runs (83 atoms): 273 to 436 s each on 16 vCPUs (AMD EPYC)."]}